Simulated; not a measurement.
{"formula": "GeS2", "space_group": "Fdd2", "property": "relaxed structure and ground state", "method": {"name": "PBE", "program": "dft", "in_general": "The crystal is relaxed with density functional theory in a plane-wave PAW code, using PBE, a GGA functional, with spin. DFT starts from a learned potential's guess (PET-MAD or PET-OMat) where that lies near the starting structure, and from the starting structure too where the guess goes far. A few collinear magnetic orders are tried wherever a moment survives, and the relaxation keeps the starting symmetry unless such an order lowers it. All this is at 0 K, for perfectly ordered crystals, without zero-point energy, spin–orbit coupling, a Hubbard U or long-range dispersion forces."}, "values": {"volume_Å3_per_atom": 29.72, "density_g_per_cm3": 2.55, "formation_energy_eV_per_atom": -0.336, "band_gap_eV": 2.2, "least_direct_gap_eV": 2.26, "magnetic_order": "none"}, "structure": {"cell": {"a": 11.049, "b": 23.042, "c": 8.403}, "sites": [["Ge", "8a", 0, 0, 0], ["Ge", "16b", 0.1102, 0.1132, 0.2323], ["S", "16b", 0.0447, 0.4283, 0.327], ["S", "16b", 0.0914, 0.3719, 0.7417], ["S", "16b", 0.0859, 0.2748, 0.3938]], "relaxed_in": "PBE", "starting_structure": "a calculated one from the Materials Project", "before_relaxation": {"space_group": "Fdd2", "cell": {"a": 11.668, "b": 22.674, "c": 7.262}, "sites": [["Ge", "8a", 0, 0, 0], ["Ge", "16b", 0.1211, 0.1128, 0.2565], ["S", "16b", 0.0483, 0.4265, 0.3112], ["S", "16b", 0.0655, 0.3714, 0.795], ["S", "16b", 0.0912, 0.2724, 0.4061]]}}, "notes_on_the_results": {"notes": ["Relaxed GeS₂: space group Fdd2, 18 atoms in the primitive cell, 29.72 Å³ per atom, 2.55 g/cm³", "Neighbours: Ge1 has 4 S (2 at 2.25 and 2 at 2.26 Å) [GeS₄ tetrahedron, angles 100 to 115°]. Ge2 has 4 S (3 at 2.25 and 1 at 2.26 Å) [GeS₄ tetrahedron, angles 101 to 114°]. S1 has 2 Ge at 2.25 and 2.26 Å (103° apart). S2 has 2 Ge at 2.25 and 2.26 Å (102° apart). S3 has 2 Ge at 2.25 Å (101° apart). The shortest Ge–Ge distance is 3.48 Å.", "DFT ends in this structure from a learned potential's guess, which lay near the starting structure.", "Formation energy: −0.336 eV per atom, from Ge (space group Fd-3m) and orthorhombic S₈ (space group Fddd).", "Magnetism: no moments survive from a start with parallel spins.", "Band gap (PBE): 2.20 eV, indirect, from a point near k = (0.49, 0, 0) to Γ. At their nearest, the two edges' k-points lie 0.28 Å⁻¹ apart. The least direct gap is 2.26 eV, at Γ. Here k is in the reciprocal axes of the conventional cell."]}, "run_times": {"this_calculation": ["The learned potential PET-MAD, first guess at the structure, which DFT may not use (18 atoms): 12 s on 4 vCPUs (AMD EPYC).", "PBE single point, 2 runs (18 atoms): 15 s (20 k-points, spin-polarised) and 17 s (96 k-points) on 4 vCPUs (AMD EPYC).", "PBE relaxation, 2 runs (18 atoms): 10 s (25 k-points, 2 steps) and 26 s (20 k-points, 9 steps) on 4 vCPUs (AMD EPYC).", "PBE single point with band energies, 3 runs (18 atoms, 25 k-points): from 13 s (bands at 12 k-points) to 21 s (bands at 36 k-points) on 4 vCPUs (AMD EPYC), summing to 49 s.", "Together these used 8.6 vCPU-minutes."]}}